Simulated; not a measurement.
{"material": "amorphous Al₃₄Hf₃₄Y₃₂ oxynitride with 32% N", "family": "amorphous high-κ oxides", "design": {"base": "Al", "second": "Y", "second_percent": 32, "third": "Hf", "third_percent": 34, "fourth": null, "fourth_percent": 0, "nitrogen": 32}, "nominal_atomic_percent": {"Al": 13.94, "Hf": 13.94, "N": 18.88, "O": 40.13, "Y": 13.12}, "method": "The learned potential PET-MAD-S 1.6 cooled 6 melts of about 100 atoms (starting temperature 4200 to 4500 K) at 92 to 99 K/ps, with its pressure corrected to DFT's, to 45% of their starting temperature, and then to 300 K in a few ps. r²SCAN+rVV10 then relaxed each glass's atoms and volume at 0 K. Springs kept the hot anions from pairing. So fast a quench leaves more disorder than a real glass has, and the composition may really crystallise or unmix. VASP then calculated the cells in r²SCAN+rVV10 at one k-point, without spin. A cell counts as relaxed if no force is over 0.15 eV/Å. A learned potential proposes how the ions follow a strain or a field, and directions in which it slides are pinned. That can leave one cell's modulus a fifth too high. The moduli are Voigt's averages, an upper bound. Neighbours are counted within 1.32 times the cation's usual distance to its three nearest anions, and their means are over the cations. The mean bond length averages each kind of bond's median. The formation energy is from the elements' crystals and molecules, whose runs had their own cutoff and k-meshes, with no correction. The electrons' responses are plain r²SCAN's. The spectrum is of independent electrons on a finer mesh, with the empty bands raised by HSE06's shift. Tauc's line is fitted where α is 30,000 to 200,000 per cm, and no gap is given where it ends well below the cells' lowest transitions. The index is at 633 nm, from ε∞ in a finite field, with that spectrum's dispersion.", "check_against_measurements": {"summary": "Against measurements on dense films and bulk glasses of oxides and oxynitrides, this method's mean error, and its root-mean-square error in a change, were: density 1% low and 5% (45 cases); Young's modulus 18% low and 21% (29 cases); index 1% high and 3% (34 cases); dielectric constant κ 3% low and 37% (76 cases); Tauc gap 13% low and 23% (31 cases, and 1 with no value). Over amorphous materials of all sorts, they were 1% high and 2% for 50 bond lengths, and 1% high and 13% for 53 coordination numbers. No formation energy or thermal conductivity was compared.", "properties": {"density": {"bar": "met", "least_change_taken_as_resolved": "12%"}, "Young's modulus": {"bar": "missed, with an error in a change of 21% (23% among films), against a bar of 11% and 64% for predicting no change", "least_change_taken_as_resolved": "26%"}, "refractive index": {"bar": "missed, with an error in a change of 4.1% among films, against a bar of 3.5% and 19% for predicting no change", "least_change_taken_as_resolved": "7%"}, "dielectric constant κ": {"bar": "missed, with an error in a change of 37% (45% among films), against a bar of 15% and 90% for predicting no change", "least_change_taken_as_resolved": "57%"}, "Tauc gap": {"bar": "missed, with an error in a change of 23%, against a bar of 9% and 39% for predicting no change", "least_change_taken_as_resolved": "26%"}, "mean bond length": {"bar": "missed, with an error in a change of 2.7% among films, against a bar of 2% and 22% for predicting no change", "least_change_taken_as_resolved": "4%"}, "mean coordination number": {"bar": "missed, with an error in a change of 13% (15% among films), against a bar of 10% and 69% for predicting no change", "least_change_taken_as_resolved": "17%"}}}, "density_g_per_cm3": {"mean": 6.295, "standard_error": 0.059, "cells": 6}, "youngs_modulus_gpa": {"mean": 142.241, "standard_error": 5.254, "cells": 6}, "refractive_index": {"mean": 2.124, "standard_error": 0.011, "cells": 4}, "static_dielectric_constant": {"mean": 16.919, "standard_error": 0.943, "cells": 4}, "tauc_gap_ev": {"mean": 3.883, "standard_error": 0.057, "cells": 4}, "mean_coordination": {"mean": 5.351, "standard_error": 0.037, "cells": 6}, "mean_bond_length_angstrom": {"mean": 2.114, "standard_error": 0.004, "cells": 6}, "formation_energy_ev_per_atom": {"mean": -2.919, "standard_error": 0.006, "cells": 6}, "reuss_lower_bound_on_youngs_modulus_gpa": 134.185, "neighbours": {"Al": {"N": {"number": 1.53, "median_distance_angstrom": 1.866}, "O": {"number": 2.687, "median_distance_angstrom": 1.792}}, "Hf": {"N": {"number": 2.393, "median_distance_angstrom": 2.115}, "O": {"number": 3.25, "median_distance_angstrom": 2.111}}, "N": {"Al": {"number": 1.124, "median_distance_angstrom": 1.866}, "Hf": {"number": 1.779, "median_distance_angstrom": 2.115}, "Y": {"number": 1.212, "median_distance_angstrom": 2.371}}, "O": {"Al": {"number": 0.929, "median_distance_angstrom": 1.792}, "Hf": {"number": 1.138, "median_distance_angstrom": 2.111}, "Y": {"number": 1.458, "median_distance_angstrom": 2.312}}, "Y": {"N": {"number": 1.756, "median_distance_angstrom": 2.371}, "O": {"number": 4.487, "median_distance_angstrom": 2.312}}}, "spectrum": {"note": "Near and below the gap it includes the defect states that so fast a quench leaves.", "photon_energy_ev": [2.9, 3.4, 3.9, 4.4, 4.9, 5.4, 5.9, 6.4, 6.9], "epsilon_2": [0.0, 0.001, 0.04, 0.363, 1.119, 2.098, 3.008, 3.572, 4.031]}, "notes_on_the_results": {"remarks": ["HSE06's highest filled and lowest empty levels at Γ, which may be a defect's, lie 3.60, 4.13, 4.06, 3.48 eV apart in the cells. It puts the six levels on each side of the gap 0.85 eV further apart, on average, than r²SCAN does.", "Tauc's line is fitted to the cells' mean r²SCAN spectrum of independent electrons, raised by that much, where α is 30,000 to 200,000 cm⁻¹. α first reaches 10,000 cm⁻¹ at 4.15 eV and 100,000 cm⁻¹ at 4.90 eV.", "The cells' own indices are 2.135, 2.148, 2.115, 2.096, and those cells' mean density is 6.250 g/cm³."]}, "run_times": ["melt and quench on the learned potential PET-MAD-S 1.6 (with VASP's single points, to correct its pressure), 6 runs (98 to 100 atoms): 5,736 to 8,109 s each on 4 vCPUs (AMD EPYC, Intel Xeon).", "r²SCAN+rVV10 relaxation in VASP, 6 runs (98 to 100 atoms): 288 to 606 s each on 16 vCPUs (AMD EPYC, Intel Xeon).", "r²SCAN response to a field in VASP, 4 runs (100 atoms): 1,252 to 1,715 s each on 16 vCPUs (AMD EPYC).", "r²SCAN+rVV10 force constants in VASP, 4 runs (100 atoms): 467 to 869 s each on 16 vCPUs (AMD EPYC, Intel Xeon).", "r²SCAN+rVV10 elastic constants in VASP, 6 runs (98 to 100 atoms): 808 to 1,021 s each on 16 vCPUs (AMD EPYC, Intel Xeon).", "HSE06 levels in VASP, 4 runs (100 atoms): 257 to 301 s each on 16 vCPUs (AMD EPYC).", "r²SCAN optical spectrum in VASP, 4 runs (100 atoms): 788 to 838 s each on 16 vCPUs (AMD EPYC)."]}